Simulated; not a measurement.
{"formula": "Li2Sr4Si4ON8", "space_group": "P4/mnc", "property": "effective masses", "method": {"name": "r²SCAN without spin–orbit coupling or phonons, as the bare bands' conductivity masses, averaged over each edge's carriers at 300 K", "program": "The DFT code and BoltzTraP2 26.3.1", "known_error": "In our tests against HSE06 with spin–orbit coupling, r²SCAN's mean masses were 8% off for the electrons of 12 semiconductors and 13% off for the holes of nine, which were mostly too light."}, "notes": ["A carrier's mass is the harmonic mean over directions.", "The distance to the next band is the least at one k-point, among the states within 0.1 eV of the edge.", "The remaining notes are on the crystal's structure and ground state.", "The gap in r²SCAN is typically 20 to 30% too narrow, by our tests."], "values": {"electron_mass_mₑ": 0.66, "electron_masses_by_direction_mₑ": {"in the ab plane": 0.53, "along c": 1.3}, "electron_density_of_states_mass_mₑ": 0.7, "effective_density_of_conduction_states_at_300_K_per_cm3": 1.5e+19, "conduction_bottom_at": "Γ", "distance_to_the_next_conduction_band_eV": 0.28, "hole_mass_mₑ": 1.2, "hole_masses_by_direction_mₑ": {"in the ab plane": 2.4, "along c": 0.58}, "hole_density_of_states_mass_mₑ": 3.2, "effective_density_of_valence_states_at_300_K_per_cm3": 1.5e+20, "valence_top_at": "Γ", "distance_to_the_next_valence_band_eV": 0.0}, "structure": {"cell": {"a": 9.322, "c": 5.567}, "sites": [["Li", "4e", 0, 0, 0.3171], ["Sr", "8h", 0.0551, 0.2654, 0], ["Si", "8h", 0.2697, 0.6207, 0], ["O", "2a", 0, 0, 0], ["N", "8g", 0.1751, 0.6751, 0.25], ["N", "8h", 0.296, 0.4377, 0]], "relaxed_in": "r²SCAN", "starting_structure": "a calculated one from the Open Quantum Materials Database"}, "ground_state": {"method": "r²SCAN", "program": "dft", "energy_above_hull_meV_per_atom": 0, "magnetic_order": "none"}, "run_times": {"this_property": ["r²SCAN single point with band energies, 6 runs (38 atoms, 24 k-points): from 10 s (bands at 15 k-points) to 78 s (bands at 320 k-points) on 16 vCPUs, summing to 4.0 min.", "r²SCAN single point with band energies (38 atoms, 24 k-points, bands at 1 k-point): 11 s on 4 vCPUs (AMD EPYC).", "BoltzTraP2, band interpolation and Boltzmann transport (38 atoms, 8 bands, 214 irreducible k-points): 6 s on 4 vCPUs (Intel Xeon).", "Together these used 65 vCPU-minutes."]}}